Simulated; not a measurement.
{"formula": "ZnTe", "space_group": "P6_3mc", "property": "large polarons", "method": {"name": "r²SCAN+rVV10, by Fröhlich's model and Feynman's solution of it, from the band masses, the Born charges and the vibrations at Γ, with the response to a field in r²SCAN", "program": "dft", "known_error": "In our tests on six simple semiconductors and halides, the electrons' coupling lay within 20% of the value that follows from measurements in five (listed by Devreese, arXiv:cond-mat/0004497) and was half of it in CuCl (whose measured phonon we took from memory), and holes, edges of d or f bands and compounds of Pb, Bi or Po weren't tested."}, "notes": ["Spin–orbit coupling is left out. Where the edge is made of the p, d or f levels of Te, it can change a mass severalfold, and the other values change with the mass.", "Masses are in electron masses, at the polar phonons' energy from each band edge, and α is the Fröhlich coupling. The model leaves out short-range forces, which can trap a carrier whatever its α.", "The remaining notes are on the crystal's structure and ground state.", "A real form can lie above another if it is made at high pressure or temperature. DFT can also misrank two forms, as r²SCAN puts rutile above anatase, and hcp Co above bcc.", "The gap in r²SCAN+rVV10 is typically 20 to 30% too narrow, by our tests.", "With spin–orbit coupling a gap in r²SCAN+rVV10 is usually too narrow, so it needn't be nearer the real one than the gap without."], "values": {"electron_frohlich_coupling": 0.243, "electron_polaron_binding_meV": 6.3, "electron_polaron_mass_m_e": 0.12, "hole_frohlich_coupling": 0.525, "hole_polaron_binding_meV": 14, "hole_polaron_mass_m_e": 0.74, "mean_longitudinal_polar_phonon_meV": 26}, "structure": {"cell": {"a": 4.288, "c": 7.066}, "sites": [["Zn", "2b", "1/3", "2/3", 0], ["Te", "2b", "1/3", "2/3", 0.3732]], "relaxed_in": "r²SCAN+rVV10", "starting_structure": "a measured one from the Crystallography Open Database"}, "ground_state": {"method": "r²SCAN+rVV10", "program": "dft", "energy_above_hull_meV_per_atom": 6, "magnetic_order": "none"}, "notes_on_the_results": {"notes": ["ε∞ is 7.64 and ε₀ is 9.98, and 1/ε∞ − 1/ε₀, as a mean over directions, is 0.0307. The longitudinal polar modes that screen most lie at about 26 meV.", "Electrons, at Γ: the conductivity mass is 0.12, and α uses ⟨√m⟩² = 0.12. Summed over the polar modes, α is 0.24, and with a mean phonon of 26 meV the length √(ħ/2mω) is 35.4 Å. The polaron is bound by 6.3 meV, and its mass is 0.12.", "Holes, at Γ: the conductivity mass is 0.67, and α uses ⟨√m⟩² = 0.55, over 2 bands. Summed over the polar modes, α is 0.52, and with a mean phonon of 26 meV the length √(ħ/2mω) is 16.4 Å. The polaron is bound by 13.6 meV, and its mass is 0.74. With the band's anisotropy, the coupling is taken to add to the polaron's mass as α = 0.60 would in a round band. By direction and band, the masses run from about 0.11 to 1.1 or more, so one mass stands for them only roughly.", "The remaining notes are on the crystal's structure and ground state.", "The crystal lies 6 meV per atom above another structure of this formula, a measured one (COD 1523214) in space group F-43m."]}, "run_times": {"this_property": ["r²SCAN+rVV10 finite-difference Γ-point phonons with their ground state (4 atoms, 196 k-points): 54 s on 16 vCPUs (AMD EPYC).", "r²SCAN DFPT permittivity and Born charges with their ground state (4 atoms, 196 k-points, 600-point k-mesh for the field's response in a reduced basis): 2.0 min on 4 vCPUs (AMD EPYC).", "r²SCAN+rVV10 single point with band energies (4 atoms, 108 k-points, bands at 42 k-points): 6 s on 4 vCPUs (AMD EPYC).", "Together these used 23 vCPU-minutes."]}}